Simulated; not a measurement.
{"series": "Capture at the (-1/-2) level of v_Ga in crystalline InGaZnO₄, with Ga and Zn ordered in rows, alone and with a neighbouring defect", "what_changes": "the neighbour", "about": "These values are gathered from the members' own records, and the series may have further members that aren't given here. A pair of members is compared in the methods that have both. The methods disagree on it if two put it in opposite orders, each by more than any stated margin, and it's otherwise too close to tell if one is within that margin. Signs are counted likewise. A percentage is null where the mean size is within the margin. Agreement between methods doesn't show that they're right.", "quantities": [{"quantity": "the level above the valence band, in eV", "methods_and_checks": ["DFT, in supercells of 120 to 224 sites, with the screened hybrid HSE06, r²SCAN with 1/ε∞ of exact exchange (DD-r²SCAN), the middle-range hybrid HISS and plain r²SCAN. Each has its own band edges and its own curves, along the line between the two charges' minima. A small v is a vacancy. HSE06's levels passed their lab check, missing 55 measured ones, mostly in Si, Ge and GaN, by 0.13 eV on average (10% of the gap), while HISS's and r²SCAN's failed it. HSE06's differences within a host missed by 0.14 eV, nearly their own mean size, its only three in oxides were about 0.4 eV too shallow, and no gate oxide or silicon nitride was checked."], "members": [{"member": "v_Ga–H_i", "note": "-1 is never the stable charge. Its own record has further notes.", "HSE06": 1.29, "DD-r²SCAN": 1.92, "HISS": 1.81, "r²SCAN": 0.71}, {"member": "Li_Zn–v_Ga", "note": "-2 is never the stable charge.", "HSE06": 2.29, "DD-r²SCAN": 2.85, "HISS": 2.79, "r²SCAN": 1.31}, {"member": "Al_Zn–v_Ga", "note": "-1 is never the stable charge. Its own record has further notes.", "HSE06": 1.41, "DD-r²SCAN": 2.09, "HISS": 1.99, "r²SCAN": 0.67}, {"member": "Si_Ga–v_Ga", "note": "-1 is never the stable charge. Its own record has further notes.", "HSE06": 1.36, "DD-r²SCAN": 2.02, "HISS": 1.91, "r²SCAN": 0.75}, {"member": "Zn_Ga–v_Ga", "note": "-2 is never the stable charge. Its own record has further notes.", "HSE06": 2.26, "DD-r²SCAN": 2.89, "HISS": 2.9, "r²SCAN": 1.25}, {"member": "Sn_Ga–v_Ga", "note": "-1 is never the stable charge. Its own record has further notes.", "HSE06": 1.3, "DD-r²SCAN": 1.96, "HISS": 1.85, "r²SCAN": 0.72}, {"member": "Sn_In–v_Ga", "note": "It lies on site 2 of In's 2 kinds (6 O at a mean 2.19 Å in the crystal). Its own record has further notes.", "HSE06": 1.35, "DD-r²SCAN": 2.03, "HISS": 1.93, "r²SCAN": 0.7}, {"member": "Hf_In–v_Ga", "note": "It lies on site 2 of In's 2 kinds (6 O at a mean 2.19 Å in the crystal). Its own record has further notes.", "HSE06": 1.41, "DD-r²SCAN": 2.1, "HISS": 2.01, "r²SCAN": 0.68}], "agreement": {"margin": 0.03, "all methods": {"on_each_member's_sign": {"agree": 8, "disagree": 0}, "on_each_pair's_order": {"agree": 13, "disagree": 6, "too_close_to_tell": 9}}, "DD-r²SCAN against HSE06": {"on_each_member's_sign": {"agree": 8, "disagree": 0}, "on_each_pair's_order": {"agree": 24, "disagree": 0, "too_close_to_tell": 4}, "mean_difference": 0.649, "mean_absolute_difference_as_percent_of_the_mean_size": 41.0, "mean_absolute_difference_in_changes_between_members_as_percent_of_their_mean_size": 10.9}, "HISS against HSE06": {"on_each_member's_sign": {"agree": 8, "disagree": 0}, "on_each_pair's_order": {"agree": 24, "disagree": 0, "too_close_to_tell": 4}, "mean_difference": 0.565, "mean_absolute_difference_as_percent_of_the_mean_size": 35.7, "mean_absolute_difference_in_changes_between_members_as_percent_of_their_mean_size": 12.5}, "r²SCAN against HSE06": {"on_each_member's_sign": {"agree": 8, "disagree": 0}, "on_each_pair's_order": {"agree": 13, "disagree": 5, "too_close_to_tell": 10}, "mean_difference": -0.735, "mean_absolute_difference_as_percent_of_the_mean_size": 46.4, "mean_absolute_difference_in_changes_between_members_as_percent_of_their_mean_size": 45.6}}}, {"quantity": "the mean of the two charges' relaxation energies, in eV", "methods_and_checks": ["DFT, in supercells of 120 to 224 sites, with the screened hybrid HSE06, r²SCAN with 1/ε∞ of exact exchange (DD-r²SCAN), the middle-range hybrid HISS and plain r²SCAN. Each has its own band edges and its own curves, along the line between the two charges' minima. A small v is a vacancy. These missed their lab check: 20 in HSE06, mostly in GaN, were too large by 0.17 eV on average (53% of their mean), as an offset and not a factor, though changes within a host were good to 28%."], "members": [{"member": "v_Ga–H_i", "note": "-1 is never the stable charge. Its own record has further notes.", "HSE06": 0.95, "DD-r²SCAN": 1.18, "HISS": 1.29, "r²SCAN": 0.44}, {"member": "Li_Zn–v_Ga", "note": "-2 is never the stable charge.", "HSE06": 1.44, "DD-r²SCAN": 1.5, "HISS": 1.58, "r²SCAN": 1.06}, {"member": "Al_Zn–v_Ga", "note": "-1 is never the stable charge. Its own record has further notes.", "HSE06": 1.07, "DD-r²SCAN": 1.28, "HISS": 1.38, "r²SCAN": 0.44}, {"member": "Si_Ga–v_Ga", "note": "-1 is never the stable charge. Its own record has further notes.", "HSE06": 0.96, "DD-r²SCAN": 1.17, "HISS": 1.29, "r²SCAN": 0.47}, {"member": "Zn_Ga–v_Ga", "note": "-2 is never the stable charge. Its own record has further notes. r²SCAN's rests on an extended curve.", "HSE06": 1.56, "DD-r²SCAN": 1.66, "HISS": 1.7, "r²SCAN": 1.19}, {"member": "Sn_Ga–v_Ga", "note": "-1 is never the stable charge. Its own record has further notes.", "HSE06": 0.96, "DD-r²SCAN": 1.19, "HISS": 1.3, "r²SCAN": 0.42}, {"member": "Sn_In–v_Ga", "note": "It lies on site 2 of In's 2 kinds (6 O at a mean 2.19 Å in the crystal). Its own record has further notes.", "HSE06": 1.04, "DD-r²SCAN": 1.26, "HISS": 1.37}, {"member": "Hf_In–v_Ga", "note": "It lies on site 2 of In's 2 kinds (6 O at a mean 2.19 Å in the crystal). Its own record has further notes.", "HSE06": 1.09, "DD-r²SCAN": 1.29, "HISS": 1.39, "r²SCAN": 0.45}]}, {"quantity": "the classical barrier to capturing an electron, in eV, where the level is in the gap and the curves give one under 2.5", "methods_and_checks": ["DFT, in supercells of 120 to 224 sites, with the screened hybrid HSE06, r²SCAN with 1/ε∞ of exact exchange (DD-r²SCAN), the middle-range hybrid HISS and plain r²SCAN. Each has its own band edges and its own curves, along the line between the two charges' minima. A small v is a vacancy. These missed their lab check: half of 16 in HSE06 were 0.12 to 2.3 eV where the measured activation energy is under 0.09, so a high one doesn't show that the real capture is slow."], "members": [{"member": "v_Ga–H_i", "note": "-1 is never the stable charge. Its own record has further notes.", "HSE06": 0.06}, {"member": "Li_Zn–v_Ga", "note": "-2 is never the stable charge.", "DD-r²SCAN": 0.02, "HISS": 0.02}, {"member": "Al_Zn–v_Ga", "note": "-1 is never the stable charge. Its own record has further notes.", "HSE06": 0.02, "DD-r²SCAN": 0.06, "HISS": 0.05}, {"member": "Si_Ga–v_Ga", "note": "-1 is never the stable charge. Its own record has further notes.", "HSE06": 0.05, "HISS": 0.09}, {"member": "Zn_Ga–v_Ga", "note": "-2 is never the stable charge. Its own record has further notes.", "DD-r²SCAN": 0.04, "HISS": 0.04}, {"member": "Sn_Ga–v_Ga", "note": "-1 is never the stable charge. Its own record has further notes.", "HSE06": 0.05}, {"member": "Sn_In–v_Ga", "note": "It lies on site 2 of In's 2 kinds (6 O at a mean 2.19 Å in the crystal). Its own record has further notes.", "HSE06": 0.03, "DD-r²SCAN": 0.08, "HISS": 0.06}, {"member": "Hf_In–v_Ga", "note": "It lies on site 2 of In's 2 kinds (6 O at a mean 2.19 Å in the crystal). Its own record has further notes.", "HSE06": 0.02, "DD-r²SCAN": 0.06, "HISS": 0.05}]}, {"quantity": "the classical barrier to capturing a hole, in eV, where the level is in the gap and the curves give one under 2.5", "methods_and_checks": ["DFT, in supercells of 120 to 224 sites, with the screened hybrid HSE06, r²SCAN with 1/ε∞ of exact exchange (DD-r²SCAN), the middle-range hybrid HISS and plain r²SCAN. Each has its own band edges and its own curves, along the line between the two charges' minima. A small v is a vacancy. These missed their lab check: half of 16 in HSE06 were 0.12 to 2.3 eV where the measured activation energy is under 0.09, so a high one doesn't show that the real capture is slow."], "members": [{"member": "v_Ga–H_i", "note": "-1 is never the stable charge. Its own record has further notes. HSE06's, HISS's and r²SCAN's rest on an extended curve.", "HSE06": 0.09, "r²SCAN": 0.05}, {"member": "Li_Zn–v_Ga", "note": "-2 is never the stable charge. HSE06's, DD-r²SCAN's, HISS's and r²SCAN's rest on an extended curve."}, {"member": "Al_Zn–v_Ga", "note": "-1 is never the stable charge. Its own record has further notes. HSE06's, DD-r²SCAN's, HISS's and r²SCAN's rest on an extended curve.", "HSE06": 0.06, "r²SCAN": 0.04}, {"member": "Si_Ga–v_Ga", "note": "-1 is never the stable charge. Its own record has further notes. HSE06's, HISS's and r²SCAN's rest on an extended curve.", "r²SCAN": 0.07}, {"member": "Zn_Ga–v_Ga", "note": "-2 is never the stable charge. Its own record has further notes. HSE06's, DD-r²SCAN's, HISS's and r²SCAN's rest on an extended curve.", "r²SCAN": 0.04}, {"member": "Sn_Ga–v_Ga", "note": "-1 is never the stable charge. Its own record has further notes. HSE06's, HISS's and r²SCAN's rest on an extended curve.", "HSE06": 0.09, "r²SCAN": 0.07}, {"member": "Sn_In–v_Ga", "note": "It lies on site 2 of In's 2 kinds (6 O at a mean 2.19 Å in the crystal). Its own record has further notes. HSE06's, DD-r²SCAN's, HISS's and r²SCAN's rest on an extended curve.", "HSE06": 0.05, "r²SCAN": 0.06}, {"member": "Hf_In–v_Ga", "note": "It lies on site 2 of In's 2 kinds (6 O at a mean 2.19 Å in the crystal). Its own record has further notes. HSE06's, DD-r²SCAN's, HISS's and r²SCAN's rest on an extended curve.", "HSE06": 0.05, "r²SCAN": 0.05}]}]}